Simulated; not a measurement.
{"formula": "Y4MgZn", "space_group": "P4/mmm", "property": "relaxed structure and formation energy", "method": {"name": "r²SCAN", "program": "dft", "known_error": "On alloys and other crystals with few anions or none in our tests, it missed measured formation enthalpies by 0.05 eV per atom and volumes by 1.5% on average. Its competing phases and elements may have used any of our builds. Put on one zero, their energies agreed within 0.13 meV per atom in nine of ten, but about one magnetic run in fifty ended in another state."}, "notes": ["A learned potential took the relaxation's first steps, and DFT finished it. No distortion of lower symmetry was looked for, except any that an order of spins or orbitals brings, so the crystal may be unstable against one.", "The hull is built from a list of measured and predicted phases of these elements, in the same method. Most of those were relaxed by a learned potential and then loosely by DFT, which in a few left the potential's cell as it was.", "In our tests the cohesive energies of 22 transition metals missed by 0.4 eV per atom on average, and a compound carries its elements' errors in proportion.", "The states at the Fermi level are averaged over about 0.1 eV.", "A label such as Y1 counts that element's sites, in the structure's order.", "The formation energy is relative to hcp Y (ferromagnetic in r²SCAN, unlike the real metal; the moments lower that metal by about 40 meV per Y atom), hcp Mg and hcp Zn.", "Our list of phases has no other structure of this formula, so none was compared.", "r²SCAN can give a metal moments that are too large, or that the real one lacks, and can choose the wrong order."], "caution": "Some of these results are doubtful; see the notes after them.", "structure": {"cell": {"a": 3.63, "c": 12.786}, "sites": [["Y", "2g", 0, 0, 0.3624], ["Y", "2h", 0.5, 0.5, 0.1665], ["Mg", "1a", 0, 0, 0], ["Zn", "1d", 0.5, 0.5, 0.5]], "relaxed_in": "r²SCAN", "before_relaxation": {"source": "a calculated one from the Alexandria database", "space_group": "P4/mmm", "cell": {"a": 3.612, "c": 12.81}, "sites": [["Y", "2g", 0, 0, 0.3624], ["Y", "2h", 0.5, 0.5, 0.1655], ["Mg", "1a", 0, 0, 0], ["Zn", "1d", 0.5, 0.5, 0.5]]}}, "values": {"formation_energy_eV_per_atom": -0.145, "energy_above_hull_meV_per_atom": 29, "cohesive_energy_eV_per_atom": 3.42, "band_gap_eV": 0.0, "states_at_fermi_level_per_eV_per_atom": 0.86, "unenhanced_sommerfeld_coefficient_mJ_per_K2_per_mol_of_atoms": 2.03, "density_g_per_cm3": 4.39, "volume_Å3_per_atom": 28.08, "magnetic_order": "antiferromagnetic", "kind_of_order_is_decided_in_this_method": false, "net_moment_μB_per_formula_unit": 0.0, "dimensions_of_bonding": 3, "is_polar": false, "nearest_neighbours_Å": {"Y–Zn": 3.11, "Y–Mg": 3.33}, "neighbours": {"Y1": "4 Zn at 3.11 Å and 9 Y (1 at 3.52, 4 at 3.59 and 4 at 3.63 Å)", "Y2": "4 Mg at 3.33 Å and 8 Y (4 at 3.59 and 4 at 3.63 Å) [cuboctahedron]", "Mg": "8 Y at 3.33 Å and 4 Mg at 3.63 Å [cuboctahedron]", "Zn": "8 Y at 3.11 Å [cube]"}, "shortest_distances_of_other_pairs_Å": {"Zn–Zn": 3.63}, "lowest_mixture_of_other_formulas": [{"formula": "Y2Zn", "space_group": "Pnma", "share_of_atoms": 0.5, "formation_energy_eV_per_atom": -0.273, "structure_is_from": "OQMD"}, {"formula": "YMg", "space_group": "Pm-3m", "share_of_atoms": 0.333, "formation_energy_eV_per_atom": -0.112, "structure_is_from": "the Materials Project"}, {"formula": "Y", "share_of_atoms": 0.167}], "energy_above_that_mixture_meV_per_atom": 29}, "notes_on_the_results": {"notes": ["The magnetic order is undecided, since the lowest states are too close to rank with confidence."]}, "run_times": {"relaxation_and_ground_state": ["The learned potential PET-MAD, first guess at the structure, which DFT may not use (6 atoms): 11 s on 4 vCPUs (AMD EPYC).", "r²SCAN single point, 13 runs: from 7 s (6 atoms, 256 k-points, light settings) to 32 s (12 atoms, 128 k-points, spin-polarised, light settings) on 4 vCPUs (AMD EPYC), summing to 4.5 min.", "r²SCAN single point, 7 runs (12 atoms, spin-polarised): from 8 s (128 k-points, light settings) to 18 s (256 k-points) on 16 vCPUs (AMD EPYC), summing to 94 s.", "r²SCAN relaxation, 2 runs (spin-polarised, 4 steps): 12 s (6 atoms, 200 k-points) and 20 s (12 atoms, 100 k-points) on 16 vCPUs (AMD EPYC).", "r²SCAN single point with band energies (12 atoms, 256 k-points, bands at 96 k-points, spin-polarised): 25 s on 16 vCPUs (AMD EPYC).", "Together these used 59 vCPU-minutes."]}}